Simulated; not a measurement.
{"series": "Ions by the loss of F from SnFX3, in the gas", "what_changes": "the ligand X", "about": "These values are gathered from the members' own records, and the series may have further members that aren't given here. A pair of members is compared in the methods that have both. The methods disagree on it if two put it in opposite orders, each by more than any stated margin, and it's otherwise too close to tell if one is within that margin. Signs are counted likewise. A percentage is null where the mean size is within the margin. Agreement between methods doesn't show that they're right.", "quantities": [{"quantity": "the threshold at 0 K of dissociative attachment, with the electron on what is lost, in eV", "methods_and_checks": ["A threshold is the least energy that an electron has to bring for the parts at rest, with no barrier or resonance calculated, and a negative one means that the step gives out energy. Single points in PySCF, in a triple-zeta basis with diffuse functions (quadruple zeta for CCSD(T)), on ωB97X-D3(BJ) structures, with a shared spin–orbit shift and, unless the value is vertical, zero-point energy. A member may never have been made. Each ion has the lowest form that any start reached. Other isomers weren't searched for, and may lie lower. Thresholds of attachment aren't checked against measurements."], "members": [{"member": "e⁻ + SnH3F → SnH3 + F⁻ (X = H)", "ωB97M-V": 1.67, "PBE0-D3(BJ)": 1.65, "r²SCAN-D4": 1.68, "B2GP-PLYP-D3(BJ)": 1.64, "CCSD(T)": 1.71}, {"member": "e⁻ + SnMe3F → SnMe3 + F⁻ (X = Me)", "ωB97M-V": 2.0, "PBE0-D3(BJ)": 1.96, "r²SCAN-D4": 2.0, "B2GP-PLYP-D3(BJ)": 1.95, "CCSD(T)": 2.05}, {"member": "e⁻ + SnFCl3 → SnCl3 + F⁻ (X = Cl)", "ωB97M-V": 1.26, "PBE0-D3(BJ)": 1.2, "r²SCAN-D4": 1.24, "B2GP-PLYP-D3(BJ)": 1.18, "CCSD(T)": 1.36}, {"member": "e⁻ + SnFBr3 → SnBr3 + F⁻ (X = Br)", "ωB97M-V": 1.2, "PBE0-D3(BJ)": 1.13, "r²SCAN-D4": 1.17, "B2GP-PLYP-D3(BJ)": 1.11, "CCSD(T)": 1.29}, {"member": "e⁻ + SnFI3 → SnI3 + F⁻ (X = I)", "ωB97M-V": 1.14, "PBE0-D3(BJ)": 1.05, "r²SCAN-D4": 1.1, "B2GP-PLYP-D3(BJ)": 1.02, "CCSD(T)": 1.19}, {"member": "e⁻ + SnF(NH2)3 → Sn(NH2)3 + F⁻ (X = NH2, amido)", "ωB97M-V": 1.7, "PBE0-D3(BJ)": 1.61, "r²SCAN-D4": 1.57, "B2GP-PLYP-D3(BJ)": 1.62, "CCSD(T)": 1.77}, {"member": "e⁻ + SnF(OH)3 → Sn(OH)3 + F⁻ (X = OH, hydroxo)", "ωB97M-V": 1.46, "PBE0-D3(BJ)": 1.42, "r²SCAN-D4": 1.42, "B2GP-PLYP-D3(BJ)": 1.41, "CCSD(T)": 1.59}], "agreement": {"margin": 0.05, "all methods": {"on_each_member's_sign": {"agree": 7, "disagree": 0}, "on_each_pair's_order": {"agree": 20, "disagree": 1}}, "PBE0-D3(BJ) against ωB97M-V": {"on_each_member's_sign": {"agree": 7, "disagree": 0}, "on_each_pair's_order": {"agree": 20, "disagree": 0, "too_close_to_tell": 1}, "mean_difference": -0.0586, "mean_absolute_difference_as_percent_of_the_mean_size": 3.9, "mean_absolute_difference_in_changes_between_members_as_percent_of_their_mean_size": 8.5}, "r²SCAN-D4 against ωB97M-V": {"on_each_member's_sign": {"agree": 7, "disagree": 0}, "on_each_pair's_order": {"agree": 20, "disagree": 0, "too_close_to_tell": 1}, "mean_difference": -0.0357, "mean_absolute_difference_as_percent_of_the_mean_size": 2.6, "mean_absolute_difference_in_changes_between_members_as_percent_of_their_mean_size": 13.0}, "B2GP-PLYP-D3(BJ) against ωB97M-V": {"on_each_member's_sign": {"agree": 7, "disagree": 0}, "on_each_pair's_order": {"agree": 20, "disagree": 0, "too_close_to_tell": 1}, "mean_difference": -0.0714, "mean_absolute_difference_as_percent_of_the_mean_size": 4.8, "mean_absolute_difference_in_changes_between_members_as_percent_of_their_mean_size": 9.5}, "CCSD(T) against ωB97M-V": {"on_each_member's_sign": {"agree": 7, "disagree": 0}, "on_each_pair's_order": {"agree": 20, "disagree": 0, "too_close_to_tell": 1}, "mean_difference": 0.0757, "mean_absolute_difference_as_percent_of_the_mean_size": 5.1, "mean_absolute_difference_in_changes_between_members_as_percent_of_their_mean_size": 10.3}}}, {"quantity": "the threshold at 0 K of dissociative ionisation, in eV", "methods_and_checks": ["A threshold is the least energy that an electron has to bring for the parts at rest, with no barrier or resonance calculated, and a negative one means that the step gives out energy. Single points in PySCF, in a triple-zeta basis with diffuse functions (quadruple zeta for CCSD(T)), on ωB97X-D3(BJ) structures, with a shared spin–orbit shift and, unless the value is vertical, zero-point energy. A member may never have been made. Each ion has the lowest form that any start reached. Other isomers weren't searched for, and may lie lower. The check that follows covers only the members that are marked as within it. On 16 measured thresholds of dissociative ionisation (of halomethanes, three hydrides and three carbonyls), ωB97M-V is off by a mean of 0.25 eV (2.1%), which passes the limit of 3% that was set beforehand, as do its trends."], "members": [{"member": "e⁻ + SnH3F → SnH3⁺ + F + 2 e⁻ (X = H)", "ωB97M-V": 12.57, "PBE0-D3(BJ)": 12.5, "r²SCAN-D4": 12.71, "B2GP-PLYP-D3(BJ)": 12.56, "CCSD(T)": 12.67}, {"member": "e⁻ + SnMe3F → SnMe3⁺ + F + 2 e⁻ (X = Me)", "ωB97M-V": 11.64, "PBE0-D3(BJ)": 11.48, "r²SCAN-D4": 11.68, "B2GP-PLYP-D3(BJ)": 11.59, "CCSD(T)": 11.75}, {"member": "e⁻ + SnFCl3 → SnCl3⁺ + F + 2 e⁻ (X = Cl)", "ωB97M-V": 13.27, "PBE0-D3(BJ)": 13.11, "r²SCAN-D4": 13.3, "B2GP-PLYP-D3(BJ)": 13.22, "CCSD(T)": 13.35}, {"member": "e⁻ + SnFBr3 → SnBr3⁺ + F + 2 e⁻ (X = Br)", "ωB97M-V": 12.79, "PBE0-D3(BJ)": 12.61, "r²SCAN-D4": 12.8, "B2GP-PLYP-D3(BJ)": 12.69, "CCSD(T)": 12.85}, {"member": "e⁻ + SnFI3 → SnI3⁺ + F + 2 e⁻ (X = I)", "ωB97M-V": 12.21, "PBE0-D3(BJ)": 11.98, "r²SCAN-D4": 12.16, "B2GP-PLYP-D3(BJ)": 12.02, "CCSD(T)": 12.18}, {"member": "e⁻ + SnF(NH2)3 → Sn(NH2)3⁺ + F + 2 e⁻ (X = NH2, amido)", "note": "Sn(NH2)3⁺ keeps 2 imaginary modes, of up to 77i cm⁻¹, which pushing the atoms that way didn't remove.", "ωB97M-V": 11.59, "PBE0-D3(BJ)": 11.45, "r²SCAN-D4": 11.65, "B2GP-PLYP-D3(BJ)": 11.55, "CCSD(T)": 11.7}, {"member": "e⁻ + SnF(OH)3 → Sn(OH)3⁺ + F + 2 e⁻ (X = OH, hydroxo)", "ωB97M-V": 12.86, "PBE0-D3(BJ)": 12.71, "r²SCAN-D4": 12.86, "B2GP-PLYP-D3(BJ)": 12.82, "CCSD(T)": 12.95}], "agreement": {"margin": 0.05, "all methods": {"on_each_member's_sign": {"agree": 7, "disagree": 0}, "on_each_pair's_order": {"agree": 20, "disagree": 0, "too_close_to_tell": 1}}, "PBE0-D3(BJ) against ωB97M-V": {"on_each_member's_sign": {"agree": 7, "disagree": 0}, "on_each_pair's_order": {"agree": 20, "disagree": 0, "too_close_to_tell": 1}, "mean_difference": -0.156, "mean_absolute_difference_as_percent_of_the_mean_size": 1.3, "mean_absolute_difference_in_changes_between_members_as_percent_of_their_mean_size": 7.1}, "r²SCAN-D4 against ωB97M-V": {"on_each_member's_sign": {"agree": 7, "disagree": 0}, "on_each_pair's_order": {"agree": 20, "disagree": 0, "too_close_to_tell": 1}, "mean_difference": 0.0329, "mean_absolute_difference_as_percent_of_the_mean_size": 0.4, "mean_absolute_difference_in_changes_between_members_as_percent_of_their_mean_size": 8.9}, "B2GP-PLYP-D3(BJ) against ωB97M-V": {"on_each_member's_sign": {"agree": 7, "disagree": 0}, "on_each_pair's_order": {"agree": 20, "disagree": 0, "too_close_to_tell": 1}, "mean_difference": -0.0686, "mean_absolute_difference_as_percent_of_the_mean_size": 0.6, "mean_absolute_difference_in_changes_between_members_as_percent_of_their_mean_size": 8.3}, "CCSD(T) against ωB97M-V": {"on_each_member's_sign": {"agree": 7, "disagree": 0}, "on_each_pair's_order": {"agree": 20, "disagree": 0, "too_close_to_tell": 1}, "mean_difference": 0.0743, "mean_absolute_difference_as_percent_of_the_mean_size": 0.7, "mean_absolute_difference_in_changes_between_members_as_percent_of_their_mean_size": 6.7}}}, {"quantity": "the threshold at 0 K of dissociative attachment, with the electron on what remains, in eV", "methods_and_checks": ["A threshold is the least energy that an electron has to bring for the parts at rest, with no barrier or resonance calculated, and a negative one means that the step gives out energy. Single points in PySCF, in a triple-zeta basis with diffuse functions (quadruple zeta for CCSD(T)), on ωB97X-D3(BJ) structures, with a shared spin–orbit shift and, unless the value is vertical, zero-point energy. A member may never have been made. Each ion has the lowest form that any start reached. Other isomers weren't searched for, and may lie lower. Thresholds of attachment aren't checked against measurements."], "members": [{"member": "e⁻ + SnH3F → SnH3⁻ + F (X = H)", "ωB97M-V": 3.15, "PBE0-D3(BJ)": 3.04, "r²SCAN-D4": 3.12, "B2GP-PLYP-D3(BJ)": 3.18, "CCSD(T)": 3.16}, {"member": "e⁻ + SnMe3F → SnMe3⁻ + F (X = Me)", "ωB97M-V": 3.78, "PBE0-D3(BJ)": 3.71, "r²SCAN-D4": 3.77, "B2GP-PLYP-D3(BJ)": 3.74, "CCSD(T)": 3.76}, {"member": "e⁻ + SnFCl3 → SnCl3⁻ + F (X = Cl)", "ωB97M-V": 0.51, "PBE0-D3(BJ)": 0.43, "r²SCAN-D4": 0.55, "B2GP-PLYP-D3(BJ)": 0.41, "CCSD(T)": 0.58}, {"member": "e⁻ + SnFBr3 → SnBr3⁻ + F (X = Br)", "ωB97M-V": 0.52, "PBE0-D3(BJ)": 0.43, "r²SCAN-D4": 0.56, "B2GP-PLYP-D3(BJ)": 0.42, "CCSD(T)": 0.56}, {"member": "e⁻ + SnFI3 → SnI3⁻ + F (X = I)", "ωB97M-V": 0.56, "PBE0-D3(BJ)": 0.47, "r²SCAN-D4": 0.62, "B2GP-PLYP-D3(BJ)": 0.5, "CCSD(T)": 0.63}, {"member": "e⁻ + SnF(NH2)3 → Sn(NH2)3⁻ + F (X = NH2, amido)", "ωB97M-V": 3.03, "PBE0-D3(BJ)": 2.97, "r²SCAN-D4": 3.02, "B2GP-PLYP-D3(BJ)": 2.97, "CCSD(T)": 3.03}, {"member": "e⁻ + SnF(OH)3 → Sn(OH)3⁻ + F (X = OH, hydroxo)", "ωB97M-V": 1.79, "PBE0-D3(BJ)": 1.78, "r²SCAN-D4": 1.86, "B2GP-PLYP-D3(BJ)": 1.75, "CCSD(T)": 1.88}], "agreement": {"margin": 0.05, "all methods": {"on_each_member's_sign": {"agree": 7, "disagree": 0}, "on_each_pair's_order": {"agree": 18, "disagree": 0, "too_close_to_tell": 3}}, "PBE0-D3(BJ) against ωB97M-V": {"on_each_member's_sign": {"agree": 7, "disagree": 0}, "on_each_pair's_order": {"agree": 18, "disagree": 0, "too_close_to_tell": 3}, "mean_difference": -0.0729, "mean_absolute_difference_as_percent_of_the_mean_size": 3.8, "mean_absolute_difference_in_changes_between_members_as_percent_of_their_mean_size": 2.2}, "r²SCAN-D4 against ωB97M-V": {"on_each_member's_sign": {"agree": 7, "disagree": 0}, "on_each_pair's_order": {"agree": 18, "disagree": 0, "too_close_to_tell": 3}, "mean_difference": 0.0229, "mean_absolute_difference_as_percent_of_the_mean_size": 1.9, "mean_absolute_difference_in_changes_between_members_as_percent_of_their_mean_size": 2.8}, "B2GP-PLYP-D3(BJ) against ωB97M-V": {"on_each_member's_sign": {"agree": 7, "disagree": 0}, "on_each_pair's_order": {"agree": 18, "disagree": 0, "too_close_to_tell": 3}, "mean_difference": -0.0529, "mean_absolute_difference_as_percent_of_the_mean_size": 3.2, "mean_absolute_difference_in_changes_between_members_as_percent_of_their_mean_size": 3.0}, "CCSD(T) against ωB97M-V": {"on_each_member's_sign": {"agree": 7, "disagree": 0}, "on_each_pair's_order": {"agree": 18, "disagree": 0, "too_close_to_tell": 3}, "mean_difference": 0.0371, "mean_absolute_difference_as_percent_of_the_mean_size": 2.2, "mean_absolute_difference_in_changes_between_members_as_percent_of_their_mean_size": 3.0}}}]}